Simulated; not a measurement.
{"formula": "Ca6ZnIn3", "space_group": "P2_1/m", "property": "relaxed structure and formation energy", "method": {"name": "r²SCAN", "program": "dft", "known_error": "On alloys and other crystals with few anions or none in our tests, it missed measured formation enthalpies by 0.05 eV per atom and volumes by 1.5% on average. Its competing phases and elements may have used any of our builds. Put on one zero, their energies agreed within 0.13 meV per atom in nine of ten, but about one magnetic run in fifty ended in another state."}, "notes": ["A learned potential took the relaxation's first steps, and DFT finished it. No distortion of lower symmetry was looked for, except any that an order of spins or orbitals brings, so the crystal may be unstable against one.", "The hull is built from a list of measured and predicted phases of these elements, in the same method. Most of those were relaxed by a learned potential and then loosely by DFT, which in a few left the potential's cell as it was.", "The states at the Fermi level are averaged over about 0.1 eV.", "A label such as Ca1 counts that element's sites, in the structure's order.", "The formation energy is relative to fcc Ca, hcp Zn and tetragonal In.", "Our list of phases has no other structure of this formula, so none was compared."], "values": {"formation_energy_eV_per_atom": -0.419, "energy_above_hull_meV_per_atom": 38, "cohesive_energy_eV_per_atom": 2.54, "band_gap_eV": 0.0, "states_at_fermi_level_per_eV_per_atom": 0.33, "unenhanced_sommerfeld_coefficient_mJ_per_K2_per_mol_of_atoms": 0.78, "density_g_per_cm3": 3.68, "volume_Å3_per_atom": 29.34, "magnetic_order": "none", "dimensions_of_bonding": 3, "is_polar": false, "nearest_neighbours_Å": {"Ca–Zn": 3.07, "Ca–In": 3.19, "In–In": 3.29}, "neighbours": {"Ca1": "7 In at 3.19 to 3.57 Å and 5 Ca at 3.49 to 3.66 Å [anticuboctahedron]", "Ca2": "3 Zn (2 at 3.22 and 1 at 3.27 Å), 4 In (1 at 3.24, 2 at 3.49 and 1 at 3.63 Å) and 7 Ca at 3.53 to 4.09 Å", "Ca3": "4 In (1 at 3.36, 2 at 3.38 and 1 at 3.74 Å) and 8 Ca at 3.51 to 4.09 Å", "Ca4": "1 Zn at 3.07 Å, 4 In (1 at 3.30, 2 at 3.37 and 1 at 4.04 Å) and 7 Ca at 3.51 to 3.97 Å", "Ca5": "3 Zn (1 at 3.09 and 2 at 3.24 Å), 3 In (1 at 3.24 and 2 at 3.55 Å) and 7 Ca at 3.53 to 4.05 Å", "Ca6": "1 Zn at 3.09 Å, 5 In (3 at 3.25, 1 at 3.36 and 1 at 3.60 Å) and 5 Ca (2 at 3.62, 2 at 3.63 and 1 at 3.84 Å)", "Zn": "8 Ca at 3.07 to 3.27 Å [cube]", "In1": "8 Ca at 3.19 to 3.57 Å and 3 In (1 at 3.29 and 2 at 3.42 Å)", "In2": "1 In at 3.29 Å and 11 Ca (9 at 3.36 to 3.60 and 2 at 4.04 to 4.12 Å) [anticuboctahedron]", "In3": "9 Ca at 3.24 to 3.74 Å and 2 In at 3.42 Å"}, "shortest_distances_of_other_pairs_Å": {"Zn–Zn": 3.81, "Zn–In": 3.93}, "lowest_mixture_of_other_formulas": [{"formula": "Ca2In", "space_group": "Pnma", "share_of_atoms": 0.75, "formation_energy_eV_per_atom": -0.468, "structure_is_from": "the Materials Project"}, {"formula": "CaZn2", "space_group": "Imma", "share_of_atoms": 0.15, "formation_energy_eV_per_atom": -0.318, "structure_is_from": "the Materials Project"}, {"formula": "CaIn", "space_group": "I4/mmm", "share_of_atoms": 0.1, "formation_energy_eV_per_atom": -0.586, "structure_is_from": "the Materials Project"}], "energy_above_that_mixture_meV_per_atom": 38}, "structure": {"cell": {"a": 9.417, "b": 5.418, "c": 12.364, "beta": 111.57}, "sites": [["Ca", "2e", 0.0231, 0.25, 0.4193], ["Ca", "2e", 0.262, 0.25, 0.0023], ["Ca", "2e", 0.3661, 0.25, 0.3538], ["Ca", "2e", 0.386, 0.25, 0.6433], ["Ca", "2e", 0.6539, 0.25, 0.1776], ["Ca", "2e", 0.8276, 0.25, 0.838], ["Zn", "2e", 0.5452, 0.25, 0.9091], ["In", "2e", 0.0871, 0.25, 0.7224], ["In", "2e", 0.7366, 0.25, 0.5285], ["In", "2e", 0.9705, 0.25, 0.1299]], "relaxed_in": "r²SCAN", "before_relaxation": {"source": "a calculated one from the Alexandria database", "space_group": "P2_1/m", "cell": {"a": 9.414, "b": 5.477, "c": 12.34, "beta": 111.12}, "sites": [["Ca", "2e", 0.024, 0.25, 0.4196], ["Ca", "2e", 0.2612, 0.25, 0.0024], ["Ca", "2e", 0.3628, 0.25, 0.3487], ["Ca", "2e", 0.3916, 0.25, 0.6409], ["Ca", "2e", 0.6542, 0.25, 0.1806], ["Ca", "2e", 0.829, 0.25, 0.8366], ["Zn", "2e", 0.5444, 0.25, 0.9095], ["In", "2e", 0.0921, 0.25, 0.7208], ["In", "2e", 0.7336, 0.25, 0.5284], ["In", "2e", 0.9701, 0.25, 0.1282]]}}, "notes_on_the_results": {"notes": ["No lower state came from starting with parallel or opposed spins."]}, "run_times": {"relaxation_and_ground_state": ["The learned potential PET-MAD, first guess at the structure, which DFT may not use (20 atoms): 12 s on 4 vCPUs (AMD EPYC).", "r²SCAN single point (20 atoms, 18 k-points, spin-polarised): 95 s on 4 vCPUs (Intel Xeon).", "r²SCAN single point, 10 runs (20 atoms): from 5 s (60 k-points, light settings) to 43 s (60 k-points, spin-polarised, light settings) on 16 vCPUs, summing to 3.9 min.", "r²SCAN relaxation (20 atoms, 72 k-points, 5 steps): 57 s on 16 vCPUs (Intel Xeon).", "r²SCAN single point with band energies (20 atoms, 96 k-points, bands at 133 k-points): 1.8 min on 16 vCPUs (Intel Xeon).", "Together these used 1.9 vCPU-hours."]}}